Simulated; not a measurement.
{"series": "A film of a wurtzite-type crystal (0001), 8 cation planes thick, at the polar bulk's lattice, between N-ended ZrN(111) electrodes", "what_changes": "the film", "about": "These values are gathered from the members' own records, and the series may have further members that aren't given here. A pair of members is compared in the methods that have both. The methods disagree on it if two put it in opposite orders, each by more than any stated margin, and it's otherwise too close to tell if one is within that margin. Signs are counted likewise. A percentage is null where the mean size is within the margin. Agreement between methods doesn't show that they're right.", "quantities": [{"quantity": "the electron barrier at the top electrode, with the polarisation pointing towards it, with HSE06's band edges, in eV", "methods_and_checks": ["Each is a shorted, periodic stack at 0 K, relaxed in r²SCAN+rVV10 in VASP from one domain, with interfaces that the learned potential PET-MAD proposed. The other methods are single points on that structure. The electrodes are strained onto the film, by amounts and in cells that can differ between members. An alloy is one ordered arrangement. A stack with an electrode of pure Fe, Co or Ni has collinear spin, and any other has no spin, even if it's magnetic. A barrier is the distance from the Fermi level to the film's band edge, extrapolated to its outermost cations along the straight line of the electrostatic potential at its middle's atoms, whose slope is the field. In a polar (001) fluorite that line is fitted with a tail from each face, which falls to 31% a plane, so its field is the one that the middle would have without the faces' distortions. The values with HSE06's edges are r²SCAN+rVV10's, moved by HSE06's shift of the edge in the film's bulk, so for one bulk their changes are r²SCAN+rVV10's own. These ideal interfaces miss our marks against measured ones, which are rough, oxidised and full of defects. Our 52 barriers with HSE06's edges are a mean of 0.6 eV (28%) off, counting three that we couldn't calculate as wholly wrong, and their changes between electrodes 0.47 eV (94%), with 71% of signs right. In GaN the Fermi level always came out too near the valence band, by up to 1.2 eV. In our own tests, HSE06 in the whole stack differed from its edges alone by a mean of 0.15 eV, and by up to 0.7 (25%). An electrode twice as thick moved two stacks' barriers by up to 0.07 eV (3%), and Quantum ESPRESSO matched VASP's PBEsol barriers to a mean of 0.01 eV (under 1%). Faces of nearly the same energy can have very different barriers, and the search can miss a lower one. Between HfO₂, Hf₀.₅Zr₀.₅O₂ and ZrO₂ on one electrode, beyond the usual shift between those films, 30% of the barriers differed by over 0.25 eV (14% of their mean), and the worst by 2.5 eV, which can reverse the change on switching. So such a difference may come from the face that was found, and not from the film or electrode."], "members": [{"member": "Al₀.₆₇Sc₀.₃₃N", "note": "Its cell has 28 Å², with an electrode strained by up to 1%. It has doubts on a distorted electrode.", "HSE06's edges on r²SCAN+rVV10's line-up": 1.6}, {"member": "Al₀.₇₅Sc₀.₂₅N", "note": "Its cell has 36 Å², with an electrode strained by up to 1%. The film is reconstructed at the face that the polarisation points away from, which can move a barrier by several tenths of an eV. It has doubts on a distorted electrode. ", "HSE06's edges on r²SCAN+rVV10's line-up": 2.71}, {"member": "Al₀.₇₅Y₀.₂₅N", "note": "Its cell has 37 Å², with an electrode strained by up to 3%. The film is reconstructed at the face that the polarisation points away from, which can move a barrier by several tenths of an eV. It has doubts on a distorted electrode. ", "HSE06's edges on r²SCAN+rVV10's line-up": 2.02}, {"member": "GaN", "note": "Its cell has 9 Å², with an electrode strained by up to 2%. ", "HSE06's edges on r²SCAN+rVV10's line-up": 1.02}, {"member": "Ga₀.₆₇Sc₀.₃₃N", "note": "Its cell has 28 Å², with an electrode strained by up to 2%. It has doubts on a distorted electrode.", "HSE06's edges on r²SCAN+rVV10's line-up": 1.72}, {"member": "ZnO", "note": "Its cell has 9 Å², with an electrode strained by up to 0%. ", "HSE06's edges on r²SCAN+rVV10's line-up": 0.41}, {"member": "Zn₀.₆₇Mg₀.₃₃O", "note": "Its cell has 27 Å², with an electrode strained by up to 0%. It has doubts on a distorted electrode and carriers that may spill into the film in r²SCAN+rVV10.", "HSE06's edges on r²SCAN+rVV10's line-up": 0.62}]}, {"quantity": "the electron barrier at the top electrode, with the polarisation pointing towards it, in eV", "methods_and_checks": ["Each is a shorted, periodic stack at 0 K, relaxed in r²SCAN+rVV10 in VASP from one domain, with interfaces that the learned potential PET-MAD proposed. The other methods are single points on that structure. The electrodes are strained onto the film, by amounts and in cells that can differ between members. An alloy is one ordered arrangement. A stack with an electrode of pure Fe, Co or Ni has collinear spin, and any other has no spin, even if it's magnetic. A barrier is the distance from the Fermi level to the film's band edge, extrapolated to its outermost cations along the straight line of the electrostatic potential at its middle's atoms, whose slope is the field. In a polar (001) fluorite that line is fitted with a tail from each face, which falls to 31% a plane, so its field is the one that the middle would have without the faces' distortions. These ideal interfaces miss our marks against measured ones, which are rough, oxidised and full of defects. Our 52 barriers with HSE06's edges are a mean of 0.6 eV (28%) off, counting three that we couldn't calculate as wholly wrong, and their changes between electrodes 0.47 eV (94%), with 71% of signs right. In GaN the Fermi level always came out too near the valence band, by up to 1.2 eV. In our own tests, HSE06 in the whole stack differed from its edges alone by a mean of 0.15 eV, and by up to 0.7 (25%). An electrode twice as thick moved two stacks' barriers by up to 0.07 eV (3%), and Quantum ESPRESSO matched VASP's PBEsol barriers to a mean of 0.01 eV (under 1%). Faces of nearly the same energy can have very different barriers, and the search can miss a lower one. Between HfO₂, Hf₀.₅Zr₀.₅O₂ and ZrO₂ on one electrode, beyond the usual shift between those films, 30% of the barriers differed by over 0.25 eV (14% of their mean), and the worst by 2.5 eV, which can reverse the change on switching. So such a difference may come from the face that was found, and not from the film or electrode."], "members": [{"member": "Al₀.₆₇Sc₀.₃₃N", "note": "Its cell has 28 Å², with an electrode strained by up to 1%. It has doubts on a distorted electrode.", "r²SCAN+rVV10": 1.26, "PBEsol": 1.07, "LDA": 1.04, "RPBE": 1.14, "TASK": 1.59}, {"member": "Al₀.₇₅Sc₀.₂₅N", "note": "Its cell has 36 Å², with an electrode strained by up to 1%. The film is reconstructed at the face that the polarisation points away from, which can move a barrier by several tenths of an eV. It has doubts on a distorted electrode. ", "r²SCAN+rVV10": 2.37, "PBEsol": 2.14, "LDA": 2.11, "RPBE": 2.21, "TASK": 2.69}, {"member": "Al₀.₇₅Y₀.₂₅N", "note": "Its cell has 37 Å², with an electrode strained by up to 3%. The film is reconstructed at the face that the polarisation points away from, which can move a barrier by several tenths of an eV. It has doubts on a distorted electrode. ", "r²SCAN+rVV10": 1.92, "PBEsol": 1.65, "LDA": 1.73, "RPBE": 1.7}, {"member": "GaN", "note": "Its cell has 9 Å², with an electrode strained by up to 2%. ", "r²SCAN+rVV10": 0.64, "PBEsol": 0.54, "LDA": 0.6, "RPBE": 0.56}, {"member": "Ga₀.₆₇Sc₀.₃₃N", "note": "Its cell has 28 Å², with an electrode strained by up to 2%. It has doubts on a distorted electrode.", "r²SCAN+rVV10": 1.39, "PBEsol": 1.25, "LDA": 1.3, "RPBE": 1.32}, {"member": "ZnO", "note": "Its cell has 9 Å², with an electrode strained by up to 0%. ", "r²SCAN+rVV10": -0.04, "PBEsol": -0.28, "LDA": -0.25, "RPBE": -0.13}, {"member": "Zn₀.₆₇Mg₀.₃₃O", "note": "Its cell has 27 Å², with an electrode strained by up to 0%. It has doubts on a distorted electrode and carriers that may spill into the film in r²SCAN+rVV10.", "r²SCAN+rVV10": 0.23, "PBEsol": -0.03, "LDA": -0.01, "RPBE": 0.13}], "agreement": {"margin": 0.05, "all methods": {"on_each_member's_sign": {"agree": 5, "disagree": 0, "too_close_to_tell": 2}, "on_each_pair's_order": {"agree": 21, "disagree": 0}}, "PBEsol against r²SCAN+rVV10": {"on_each_member's_sign": {"agree": 5, "disagree": 0, "too_close_to_tell": 2}, "on_each_pair's_order": {"agree": 21, "disagree": 0}, "mean_difference": -0.204, "mean_absolute_difference_as_percent_of_the_mean_size": 18.2, "mean_absolute_difference_in_changes_between_members_as_percent_of_their_mean_size": 7.0}, "LDA against r²SCAN+rVV10": {"on_each_member's_sign": {"agree": 5, "disagree": 0, "too_close_to_tell": 2}, "on_each_pair's_order": {"agree": 21, "disagree": 0}, "mean_difference": -0.179, "mean_absolute_difference_as_percent_of_the_mean_size": 15.9, "mean_absolute_difference_in_changes_between_members_as_percent_of_their_mean_size": 8.7}, "RPBE against r²SCAN+rVV10": {"on_each_member's_sign": {"agree": 6, "disagree": 0, "too_close_to_tell": 1}, "on_each_pair's_order": {"agree": 21, "disagree": 0}, "mean_difference": -0.12, "mean_absolute_difference_as_percent_of_the_mean_size": 10.7, "mean_absolute_difference_in_changes_between_members_as_percent_of_their_mean_size": 5.6}, "TASK against r²SCAN+rVV10": {"on_each_member's_sign": {"agree": 2, "disagree": 0}, "on_each_pair's_order": {"agree": 1, "disagree": 0}, "mean_difference": 0.325, "mean_absolute_difference_as_percent_of_the_mean_size": 17.9, "mean_absolute_difference_in_changes_between_members_as_percent_of_their_mean_size": 0.9}}}, {"quantity": "the electron barrier at the top electrode, with the polarisation pointing away from it, with HSE06's band edges, in eV", "methods_and_checks": ["Each is a shorted, periodic stack at 0 K, relaxed in r²SCAN+rVV10 in VASP from one domain, with interfaces that the learned potential PET-MAD proposed. The other methods are single points on that structure. The electrodes are strained onto the film, by amounts and in cells that can differ between members. An alloy is one ordered arrangement. A stack with an electrode of pure Fe, Co or Ni has collinear spin, and any other has no spin, even if it's magnetic. A barrier is the distance from the Fermi level to the film's band edge, extrapolated to its outermost cations along the straight line of the electrostatic potential at its middle's atoms, whose slope is the field. In a polar (001) fluorite that line is fitted with a tail from each face, which falls to 31% a plane, so its field is the one that the middle would have without the faces' distortions. The values with HSE06's edges are r²SCAN+rVV10's, moved by HSE06's shift of the edge in the film's bulk, so for one bulk their changes are r²SCAN+rVV10's own. These ideal interfaces miss our marks against measured ones, which are rough, oxidised and full of defects. Our 52 barriers with HSE06's edges are a mean of 0.6 eV (28%) off, counting three that we couldn't calculate as wholly wrong, and their changes between electrodes 0.47 eV (94%), with 71% of signs right. In GaN the Fermi level always came out too near the valence band, by up to 1.2 eV. In our own tests, HSE06 in the whole stack differed from its edges alone by a mean of 0.15 eV, and by up to 0.7 (25%). An electrode twice as thick moved two stacks' barriers by up to 0.07 eV (3%), and Quantum ESPRESSO matched VASP's PBEsol barriers to a mean of 0.01 eV (under 1%). Faces of nearly the same energy can have very different barriers, and the search can miss a lower one. Between HfO₂, Hf₀.₅Zr₀.₅O₂ and ZrO₂ on one electrode, beyond the usual shift between those films, 30% of the barriers differed by over 0.25 eV (14% of their mean), and the worst by 2.5 eV, which can reverse the change on switching. So such a difference may come from the face that was found, and not from the film or electrode."], "members": [{"member": "Al₀.₆₇Sc₀.₃₃N", "note": "Its cell has 28 Å², with an electrode strained by up to 1%. It has doubts on a distorted electrode.", "HSE06's edges on r²SCAN+rVV10's line-up": 2.38}, {"member": "Al₀.₇₅Sc₀.₂₅N", "note": "Its cell has 36 Å², with an electrode strained by up to 1%. The film is reconstructed at the face that the polarisation points away from, which can move a barrier by several tenths of an eV. It has doubts on a distorted electrode. ", "HSE06's edges on r²SCAN+rVV10's line-up": 3.28}, {"member": "Al₀.₇₅Y₀.₂₅N", "note": "Its cell has 37 Å², with an electrode strained by up to 3%. The film is reconstructed at the face that the polarisation points away from, which can move a barrier by several tenths of an eV. It has doubts on a distorted electrode. ", "HSE06's edges on r²SCAN+rVV10's line-up": 2.86}, {"member": "GaN", "note": "Its cell has 9 Å², with an electrode strained by up to 2%. ", "HSE06's edges on r²SCAN+rVV10's line-up": -0.15}, {"member": "Ga₀.₆₇Sc₀.₃₃N", "note": "Its cell has 28 Å², with an electrode strained by up to 2%. It has doubts on a distorted electrode.", "HSE06's edges on r²SCAN+rVV10's line-up": 3.27}, {"member": "ZnO", "note": "Its cell has 9 Å², with an electrode strained by up to 0%. ", "HSE06's edges on r²SCAN+rVV10's line-up": 1.85}, {"member": "Zn₀.₆₇Mg₀.₃₃O", "note": "Its cell has 27 Å², with an electrode strained by up to 0%. It has doubts on a distorted electrode and carriers that may spill into the film in r²SCAN+rVV10.", "HSE06's edges on r²SCAN+rVV10's line-up": 1.25}]}, {"quantity": "the electron barrier at the top electrode, with the polarisation pointing away from it, in eV", "methods_and_checks": ["Each is a shorted, periodic stack at 0 K, relaxed in r²SCAN+rVV10 in VASP from one domain, with interfaces that the learned potential PET-MAD proposed. The other methods are single points on that structure. The electrodes are strained onto the film, by amounts and in cells that can differ between members. An alloy is one ordered arrangement. A stack with an electrode of pure Fe, Co or Ni has collinear spin, and any other has no spin, even if it's magnetic. A barrier is the distance from the Fermi level to the film's band edge, extrapolated to its outermost cations along the straight line of the electrostatic potential at its middle's atoms, whose slope is the field. In a polar (001) fluorite that line is fitted with a tail from each face, which falls to 31% a plane, so its field is the one that the middle would have without the faces' distortions. These ideal interfaces miss our marks against measured ones, which are rough, oxidised and full of defects. Our 52 barriers with HSE06's edges are a mean of 0.6 eV (28%) off, counting three that we couldn't calculate as wholly wrong, and their changes between electrodes 0.47 eV (94%), with 71% of signs right. In GaN the Fermi level always came out too near the valence band, by up to 1.2 eV. In our own tests, HSE06 in the whole stack differed from its edges alone by a mean of 0.15 eV, and by up to 0.7 (25%). An electrode twice as thick moved two stacks' barriers by up to 0.07 eV (3%), and Quantum ESPRESSO matched VASP's PBEsol barriers to a mean of 0.01 eV (under 1%). Faces of nearly the same energy can have very different barriers, and the search can miss a lower one. Between HfO₂, Hf₀.₅Zr₀.₅O₂ and ZrO₂ on one electrode, beyond the usual shift between those films, 30% of the barriers differed by over 0.25 eV (14% of their mean), and the worst by 2.5 eV, which can reverse the change on switching. So such a difference may come from the face that was found, and not from the film or electrode."], "members": [{"member": "Al₀.₆₇Sc₀.₃₃N", "note": "Its cell has 28 Å², with an electrode strained by up to 1%. It has doubts on a distorted electrode.", "r²SCAN+rVV10": 2.05, "PBEsol": 1.76, "LDA": 1.74, "RPBE": 1.86, "TASK": 2.45}, {"member": "Al₀.₇₅Sc₀.₂₅N", "note": "Its cell has 36 Å², with an electrode strained by up to 1%. The film is reconstructed at the face that the polarisation points away from, which can move a barrier by several tenths of an eV. It has doubts on a distorted electrode. ", "r²SCAN+rVV10": 2.94, "PBEsol": 2.64, "LDA": 2.61, "RPBE": 2.74, "TASK": 3.3}, {"member": "Al₀.₇₅Y₀.₂₅N", "note": "Its cell has 37 Å², with an electrode strained by up to 3%. The film is reconstructed at the face that the polarisation points away from, which can move a barrier by several tenths of an eV. It has doubts on a distorted electrode. ", "r²SCAN+rVV10": 2.77, "PBEsol": 2.4, "LDA": 2.48, "RPBE": 2.47}, {"member": "GaN", "note": "Its cell has 9 Å², with an electrode strained by up to 2%. ", "r²SCAN+rVV10": -0.52, "PBEsol": -0.56, "LDA": -0.51, "RPBE": -0.55}, {"member": "Ga₀.₆₇Sc₀.₃₃N", "note": "Its cell has 28 Å², with an electrode strained by up to 2%. It has doubts on a distorted electrode.", "r²SCAN+rVV10": 2.94, "PBEsol": 2.65, "LDA": 2.71, "RPBE": 2.75}, {"member": "ZnO", "note": "Its cell has 9 Å², with an electrode strained by up to 0%. ", "r²SCAN+rVV10": 1.41, "PBEsol": 0.89, "LDA": 0.95, "RPBE": 1.1}, {"member": "Zn₀.₆₇Mg₀.₃₃O", "note": "Its cell has 27 Å², with an electrode strained by up to 0%. It has doubts on a distorted electrode and carriers that may spill into the film in r²SCAN+rVV10.", "r²SCAN+rVV10": 0.86, "PBEsol": 0.54, "LDA": 0.56, "RPBE": 0.7}], "agreement": {"margin": 0.05, "all methods": {"on_each_member's_sign": {"agree": 7, "disagree": 0}, "on_each_pair's_order": {"agree": 20, "disagree": 0, "too_close_to_tell": 1}}, "PBEsol against r²SCAN+rVV10": {"on_each_member's_sign": {"agree": 7, "disagree": 0}, "on_each_pair's_order": {"agree": 20, "disagree": 0, "too_close_to_tell": 1}, "mean_difference": -0.304, "mean_absolute_difference_as_percent_of_the_mean_size": 15.8, "mean_absolute_difference_in_changes_between_members_as_percent_of_their_mean_size": 10.3}, "LDA against r²SCAN+rVV10": {"on_each_member's_sign": {"agree": 7, "disagree": 0}, "on_each_pair's_order": {"agree": 20, "disagree": 0, "too_close_to_tell": 1}, "mean_difference": -0.273, "mean_absolute_difference_as_percent_of_the_mean_size": 14.3, "mean_absolute_difference_in_changes_between_members_as_percent_of_their_mean_size": 10.3}, "RPBE against r²SCAN+rVV10": {"on_each_member's_sign": {"agree": 7, "disagree": 0}, "on_each_pair's_order": {"agree": 20, "disagree": 0, "too_close_to_tell": 1}, "mean_difference": -0.197, "mean_absolute_difference_as_percent_of_the_mean_size": 10.2, "mean_absolute_difference_in_changes_between_members_as_percent_of_their_mean_size": 7.1}, "TASK against r²SCAN+rVV10": {"on_each_member's_sign": {"agree": 2, "disagree": 0}, "on_each_pair's_order": {"agree": 1, "disagree": 0}, "mean_difference": 0.38, "mean_absolute_difference_as_percent_of_the_mean_size": 15.2, "mean_absolute_difference_in_changes_between_members_as_percent_of_their_mean_size": 4.5}}}, {"quantity": "the upward polarisation in the film's middle, as a share of the bulk's at the same strain, after relaxing from the upward state", "methods_and_checks": ["Each is a shorted, periodic stack at 0 K, relaxed in r²SCAN+rVV10 in VASP from one domain, with interfaces that the learned potential PET-MAD proposed. The other methods are single points on that structure. The electrodes are strained onto the film, by amounts and in cells that can differ between members. An alloy is one ordered arrangement. A stack with an electrode of pure Fe, Co or Ni has collinear spin, and any other has no spin, even if it's magnetic. The barriers' changes on switching also miss our mark. Eight are a mean of 0.7 eV (130%) from measured ones, which is worse than guessing no change. SrRuO₃'s screening length on BaTiO₃ is 2.1 and 3.4 times two measured ones. An electrode twice as thick moved two stacks' changes by 0.05 eV (14 and 10%). Faces of nearly the same energy can have very different barriers, and the search can miss a lower one. Between HfO₂, Hf₀.₅Zr₀.₅O₂ and ZrO₂ on one electrode, beyond the usual shift between those films, 30% of the barriers differed by over 0.25 eV (14% of their mean), and the worst by 2.5 eV, which can reverse the change on switching. So such a difference may come from the face that was found, and not from the film or electrode."], "members": [{"member": "Al₀.₆₇Sc₀.₃₃N", "note": "Its cell has 28 Å², with an electrode strained by up to 1%. It has doubts on a distorted electrode.", "r²SCAN+rVV10": 0.96}, {"member": "Al₀.₇₅Sc₀.₂₅N", "note": "Its cell has 36 Å², with an electrode strained by up to 1%. The film is reconstructed at the face that the polarisation points away from, which can move a barrier by several tenths of an eV. It has doubts on a distorted electrode. ", "r²SCAN+rVV10": 0.97}, {"member": "Al₀.₇₅Y₀.₂₅N", "note": "Its cell has 37 Å², with an electrode strained by up to 3%. The film is reconstructed at the face that the polarisation points away from, which can move a barrier by several tenths of an eV. It has doubts on a distorted electrode. ", "r²SCAN+rVV10": 0.97}, {"member": "GaN", "note": "Its cell has 9 Å², with an electrode strained by up to 2%. ", "r²SCAN+rVV10": 1.02}, {"member": "Ga₀.₆₇Sc₀.₃₃N", "note": "Its cell has 28 Å², with an electrode strained by up to 2%. It has doubts on a distorted electrode.", "r²SCAN+rVV10": 0.95}, {"member": "ZnO", "note": "Its cell has 9 Å², with an electrode strained by up to 0%. ", "r²SCAN+rVV10": 0.95}, {"member": "Zn₀.₆₇Mg₀.₃₃O", "note": "Its cell has 27 Å², with an electrode strained by up to 0%. It has doubts on a distorted electrode and carriers that may spill into the film in r²SCAN+rVV10.", "r²SCAN+rVV10": 0.98}]}, {"quantity": "the top electrode's electron barrier with the polarisation pointing away from it, less that with it pointing towards it, in eV", "methods_and_checks": ["Each is a shorted, periodic stack at 0 K, relaxed in r²SCAN+rVV10 in VASP from one domain, with interfaces that the learned potential PET-MAD proposed. The other methods are single points on that structure. The electrodes are strained onto the film, by amounts and in cells that can differ between members. An alloy is one ordered arrangement. A stack with an electrode of pure Fe, Co or Ni has collinear spin, and any other has no spin, even if it's magnetic. A barrier is the distance from the Fermi level to the film's band edge, extrapolated to its outermost cations along the straight line of the electrostatic potential at its middle's atoms, whose slope is the field. In a polar (001) fluorite that line is fitted with a tail from each face, which falls to 31% a plane, so its field is the one that the middle would have without the faces' distortions. A cubic electrode on a perovskite starts from one registry in both polarities, and otherwise each polarity has its own lowest interfaces. A change in their bonding can outweigh the imperfect screening, and reverse the sign. The barriers' changes on switching also miss our mark. Eight are a mean of 0.7 eV (130%) from measured ones, which is worse than guessing no change. SrRuO₃'s screening length on BaTiO₃ is 2.1 and 3.4 times two measured ones. An electrode twice as thick moved two stacks' changes by 0.05 eV (14 and 10%). Faces of nearly the same energy can have very different barriers, and the search can miss a lower one. Between HfO₂, Hf₀.₅Zr₀.₅O₂ and ZrO₂ on one electrode, beyond the usual shift between those films, 30% of the barriers differed by over 0.25 eV (14% of their mean), and the worst by 2.5 eV, which can reverse the change on switching. So such a difference may come from the face that was found, and not from the film or electrode."], "members": [{"member": "Al₀.₆₇Sc₀.₃₃N", "note": "Its cell has 28 Å², with an electrode strained by up to 1%. It has doubts on a distorted electrode.", "r²SCAN+rVV10": 0.79, "PBEsol": 0.7, "LDA": 0.7, "RPBE": 0.72, "TASK": 0.86}, {"member": "Al₀.₇₅Sc₀.₂₅N", "note": "Its cell has 36 Å², with an electrode strained by up to 1%. The film is reconstructed at the face that the polarisation points away from, which can move a barrier by several tenths of an eV. It has doubts on a distorted electrode. ", "r²SCAN+rVV10": 0.57, "PBEsol": 0.5, "LDA": 0.5, "RPBE": 0.52, "TASK": 0.6}, {"member": "Al₀.₇₅Y₀.₂₅N", "note": "Its cell has 37 Å², with an electrode strained by up to 3%. The film is reconstructed at the face that the polarisation points away from, which can move a barrier by several tenths of an eV. It has doubts on a distorted electrode. "}, {"member": "GaN", "note": "Its cell has 9 Å², with an electrode strained by up to 2%. ", "r²SCAN+rVV10": -1.16, "PBEsol": -1.09, "LDA": -1.11, "RPBE": -1.11}, {"member": "Ga₀.₆₇Sc₀.₃₃N", "note": "Its cell has 28 Å², with an electrode strained by up to 2%. It has doubts on a distorted electrode.", "r²SCAN+rVV10": 1.54, "PBEsol": 1.41, "LDA": 1.41, "RPBE": 1.44}, {"member": "ZnO", "note": "Its cell has 9 Å², with an electrode strained by up to 0%. ", "r²SCAN+rVV10": 1.45, "PBEsol": 1.17, "LDA": 1.2, "RPBE": 1.23}, {"member": "Zn₀.₆₇Mg₀.₃₃O", "note": "Its cell has 27 Å², with an electrode strained by up to 0%. It has doubts on a distorted electrode and carriers that may spill into the film in r²SCAN+rVV10.", "r²SCAN+rVV10": 0.63, "PBEsol": 0.57, "LDA": 0.57, "RPBE": 0.57}]}, {"quantity": "the top electrode's effective screening length, in Å", "methods_and_checks": ["Each is a shorted, periodic stack at 0 K, relaxed in r²SCAN+rVV10 in VASP from one domain, with interfaces that the learned potential PET-MAD proposed. The other methods are single points on that structure. The electrodes are strained onto the film, by amounts and in cells that can differ between members. An alloy is one ordered arrangement. A stack with an electrode of pure Fe, Co or Ni has collinear spin, and any other has no spin, even if it's magnetic. A barrier is the distance from the Fermi level to the film's band edge, extrapolated to its outermost cations along the straight line of the electrostatic potential at its middle's atoms, whose slope is the field. In a polar (001) fluorite that line is fitted with a tail from each face, which falls to 31% a plane, so its field is the one that the middle would have without the faces' distortions. The effective screening length is ε₀ times the barrier's change on switching, over the displacement field's. A cubic electrode on a perovskite starts from one registry in both polarities, and otherwise each polarity has its own lowest interfaces. A change in their bonding can outweigh the imperfect screening, and reverse the sign. The barriers' changes on switching also miss our mark. Eight are a mean of 0.7 eV (130%) from measured ones, which is worse than guessing no change. SrRuO₃'s screening length on BaTiO₃ is 2.1 and 3.4 times two measured ones. An electrode twice as thick moved two stacks' changes by 0.05 eV (14 and 10%). Faces of nearly the same energy can have very different barriers, and the search can miss a lower one. Between HfO₂, Hf₀.₅Zr₀.₅O₂ and ZrO₂ on one electrode, beyond the usual shift between those films, 30% of the barriers differed by over 0.25 eV (14% of their mean), and the worst by 2.5 eV, which can reverse the change on switching. So such a difference may come from the face that was found, and not from the film or electrode."], "members": [{"member": "Al₀.₆₇Sc₀.₃₃N", "note": "Its cell has 28 Å², with an electrode strained by up to 1%. It has doubts on a distorted electrode.", "r²SCAN+rVV10": 0.035}, {"member": "Al₀.₇₅Sc₀.₂₅N", "note": "Its cell has 36 Å², with an electrode strained by up to 1%. The film is reconstructed at the face that the polarisation points away from, which can move a barrier by several tenths of an eV. It has doubts on a distorted electrode. ", "r²SCAN+rVV10": 0.023}, {"member": "Al₀.₇₅Y₀.₂₅N", "note": "Its cell has 37 Å², with an electrode strained by up to 3%. The film is reconstructed at the face that the polarisation points away from, which can move a barrier by several tenths of an eV. It has doubts on a distorted electrode. "}, {"member": "GaN", "note": "Its cell has 9 Å², with an electrode strained by up to 2%. ", "r²SCAN+rVV10": -0.037}, {"member": "Ga₀.₆₇Sc₀.₃₃N", "note": "Its cell has 28 Å², with an electrode strained by up to 2%. It has doubts on a distorted electrode.", "r²SCAN+rVV10": 0.066}, {"member": "ZnO", "note": "Its cell has 9 Å², with an electrode strained by up to 0%. ", "r²SCAN+rVV10": 0.083}, {"member": "Zn₀.₆₇Mg₀.₃₃O", "note": "Its cell has 27 Å², with an electrode strained by up to 0%. It has doubts on a distorted electrode and carriers that may spill into the film in r²SCAN+rVV10.", "r²SCAN+rVV10": 0.035}]}, {"quantity": "the field along the polarisation, in MV/cm", "methods_and_checks": ["Each is a shorted, periodic stack at 0 K, relaxed in r²SCAN+rVV10 in VASP from one domain, with interfaces that the learned potential PET-MAD proposed. The other methods are single points on that structure. The electrodes are strained onto the film, by amounts and in cells that can differ between members. An alloy is one ordered arrangement. A stack with an electrode of pure Fe, Co or Ni has collinear spin, and any other has no spin, even if it's magnetic. A barrier is the distance from the Fermi level to the film's band edge, extrapolated to its outermost cations along the straight line of the electrostatic potential at its middle's atoms, whose slope is the field. In a polar (001) fluorite that line is fitted with a tail from each face, which falls to 31% a plane, so its field is the one that the middle would have without the faces' distortions. A cubic electrode on a perovskite starts from one registry in both polarities, and otherwise each polarity has its own lowest interfaces. A change in their bonding can outweigh the imperfect screening, and reverse the sign. The barriers' changes on switching also miss our mark. Eight are a mean of 0.7 eV (130%) from measured ones, which is worse than guessing no change. SrRuO₃'s screening length on BaTiO₃ is 2.1 and 3.4 times two measured ones. An electrode twice as thick moved two stacks' changes by 0.05 eV (14 and 10%). Faces of nearly the same energy can have very different barriers, and the search can miss a lower one. Between HfO₂, Hf₀.₅Zr₀.₅O₂ and ZrO₂ on one electrode, beyond the usual shift between those films, 30% of the barriers differed by over 0.25 eV (14% of their mean), and the worst by 2.5 eV, which can reverse the change on switching. So such a difference may come from the face that was found, and not from the film or electrode."], "members": [{"member": "Al₀.₆₇Sc₀.₃₃N", "note": "Its cell has 28 Å², with an electrode strained by up to 1%. It has doubts on a distorted electrode.", "r²SCAN+rVV10": -4.57, "PBEsol": -4.05, "LDA": -4.06, "RPBE": -4.16, "TASK": -4.98}, {"member": "Al₀.₇₅Sc₀.₂₅N", "note": "Its cell has 36 Å², with an electrode strained by up to 1%. The film is reconstructed at the face that the polarisation points away from, which can move a barrier by several tenths of an eV. It has doubts on a distorted electrode. ", "r²SCAN+rVV10": -3.21, "PBEsol": -2.8, "LDA": -2.83, "RPBE": -2.95, "TASK": -3.4}, {"member": "Al₀.₇₅Y₀.₂₅N", "note": "Its cell has 37 Å², with an electrode strained by up to 3%. The film is reconstructed at the face that the polarisation points away from, which can move a barrier by several tenths of an eV. It has doubts on a distorted electrode. "}, {"member": "GaN", "note": "Its cell has 9 Å², with an electrode strained by up to 2%. ", "r²SCAN+rVV10": 6.41, "PBEsol": 6.04, "LDA": 6.12, "RPBE": 6.14}, {"member": "Ga₀.₆₇Sc₀.₃₃N", "note": "Its cell has 28 Å², with an electrode strained by up to 2%. It has doubts on a distorted electrode.", "r²SCAN+rVV10": -8.61, "PBEsol": -7.84, "LDA": -7.86, "RPBE": -8.01}, {"member": "ZnO", "note": "Its cell has 9 Å², with an electrode strained by up to 0%. ", "r²SCAN+rVV10": -7.97, "PBEsol": -6.45, "LDA": -6.6, "RPBE": -6.79}, {"member": "Zn₀.₆₇Mg₀.₃₃O", "note": "Its cell has 27 Å², with an electrode strained by up to 0%. It has doubts on a distorted electrode and carriers that may spill into the film in r²SCAN+rVV10.", "r²SCAN+rVV10": -3.49, "PBEsol": -3.14, "LDA": -3.18, "RPBE": -3.16}]}]}